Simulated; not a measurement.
{"formula": "Ca2PdO4", "space_group": "Pbam", "property": "quasiparticle band gap", "method": {"name": "G₀W₀ from r²SCAN, without phonons or spin–orbit coupling, but for the values that name the coupling", "program": "dft", "known_error": "In our tests on nine compounds of Fe, Co, Ni, Ru or Pt without moments, whose gaps are under 3 eV, G₀W₀ from r²SCAN missed the measured gap by 0.25 eV on average, and was usually too wide."}, "notes": ["For the gap with spin–orbit coupling, each band edge is moved as the coupling moves it in r²SCAN.", "Excitons absorb light below this gap: by some tens of meV in a covalent semiconductor, by up to several tenths of an eV in an oxide, and by 1 to 4 eV where molecular ions or separate groups, such as NO₂⁻ or VO₄³⁻, hold them.", "The DFT code gives the quasiparticle levels, and our own scripts extrapolate them in plane waves and k-points and interpolate them onto a denser mesh of k-points.", "Coordinates of k are in the reciprocal axes of the conventional cell."], "caution": "Some of these results are doubtful; see the notes after them.", "values": {"band_gap_eV": 2.53, "gap_type": "indirect", "valence_top_at": "Γ", "conduction_bottom_at": "near k = (0.47, 0, 0.32)", "least_direct_gap_eV": 2.79, "least_direct_gap_at": "near k = (0.4, 0, 0.32)", "numerical_error_eV": 0.07, "quasiparticle_weight_at_valence_top": 0.73, "quasiparticle_weight_at_conduction_bottom": 0.74, "gap_between_the_same_states_in_r²SCAN_eV": 1.07, "gap_between_the_same_states_with_bare_exchange_eV": 10.7, "band_gap_with_spin_orbit_eV": 2.53, "least_direct_gap_with_spin_orbit_eV": 2.79}, "structure": {"cell": {"a": 5.756, "b": 9.422, "c": 3.204}, "sites": [["Ca", "4g", 0.0825, 0.3151, 0], ["Pd", "2b", 0, 0, 0.5], ["O", "4g", 0.213, 0.0488, 0], ["O", "4h", 0.1334, 0.8029, 0.5]], "relaxed_in": "r²SCAN", "starting_structure": "a calculated one from the Open Quantum Materials Database"}, "ground_state": {"method": "r²SCAN", "program": "dft", "energy_above_hull_meV_per_atom": 0, "band_gap_eV": 1.07, "magnetic_order": "none"}, "notes_on_the_results": {"notes": ["On 72 k-points, with the screening and the empty bands cut off at 100 eV, G₀W₀'s gap is an unconverged 2.32 eV. Extrapolating the mesh, from 48 and 72 points, changes that by −0.01 eV. Extrapolating the basis, by runs with harder PAW files and cutoffs of up to 260 eV on a coarser mesh, and by a remainder that is fitted to higher cutoffs in small cells, changes it by +0.22 eV. An edge lies between the mesh's points, where the correction is interpolated. The numerical error is about ±0.07 eV, mostly from the basis.", "G₀W₀ more than doubles r²SCAN's gap, so it depends more than usual on that start. In our tests on 14 such crystals, a start from HSE06 gave 0.1 to 1.3 eV more, with a median of 0.45.", "Spin–orbit coupling changes r²SCAN's gap by under 0.02 eV."]}, "run_times": {"this_property": ["G₀W₀@r²SCAN quasiparticle energies with their ground state, 2 runs (14 atoms, 457 bands, 100 eV screening cutoff): 36 s (48 k-points) and 40 s (72 k-points) on 16 vCPUs (Intel Xeon).", "G₀W₀@r²SCAN quasiparticle energies with their ground state, 4 runs (14 atoms, 4 k-points): from 7 s (457 bands, 100 eV screening cutoff) to 2.1 min (1,716 bands, 260 eV screening cutoff) on 4 vCPUs, summing to 3.0 min.", "r²SCAN single point with band energies, 2 runs (14 atoms, 60 k-points): 5 s (bands at 3 k-points) and 7 s (bands at 26 k-points) on 4 vCPUs (AMD EPYC).", "r²SCAN+SOC single point with band energies (14 atoms, 60 k-points, with a search for the band edges over many further k-points): 7 s on 16 vCPUs (AMD EPYC).", "Together these used 35 vCPU-minutes."]}}